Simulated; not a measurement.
{"formula": "Bi2OSe2", "space_group": "P4/nmm", "property": "barrier to an ion's migration", "of": {"ion": "Bi", "charge": 3, "mechanism": "vacancy", "path": "the easiest"}, "method": {"name": "HSE06 in a supercell, on paths from nudged elastic bands in the learned potential PET-MAD", "program": "The DFT code, with UPET 0.3.1 and ASE 3.30 for the paths", "known_error": "In our tests on 21 barriers of charged defects in insulators, nearly all of them vacancies, HSE06 missed the measured one by 0.16 eV on average and was too low in 17, where r²SCAN missed by 0.13 eV; none of those had a charge of over 2, for which supercells err more."}, "notes": ["The barrier is the least energy, above the lowest form of one isolated vacancy, at which the hops that were found join into an endless path. The energy to make the vacancy, its binding to other defects, and zero-point motion are left out.", "The potential's own figures come from structures that the learned potential PET-MAD relaxed and DFT didn't. The potential was trained on r²SCAN, and has no notion of charge.", "HSE06 samples the supercell's whole zone with one special k-point.", "An element's sites are numbered in the order in which the structure lists them.", "The search follows a limited number of forms and hops, and can miss a lower path.", "Fixed settings of the search for hops, unless a run says otherwise: BFGS relaxes the defect's forms to 0.015 eV/Å or for 150 steps, whichever comes first. Each hop is first relaxed halfway along, in up to 5 of the roomiest ways past the atoms in between. Only hops that may bear on a barrier, and a few more, get a band, by one of those ways. Another way gets one only if its middle lies below that band's top, so a lower way can be missed. A band starts with 5 to 9 images between its ends, and has springs of 1 eV/Å² and the improved tangent. FIRE moves it to 0.3 eV/Å or for 25 steps, and then, with its top image climbing and looser limits for the others, to 0.04 eV/Å or for 80 steps. A band that passes a resting place is split there. A top image that hasn't settled is then moved on its own, by BFGS. A hop is given up if its ends relax to other places, if over 0.12 eV/Å is left on its top image, or if an atom jumps over 2.2 Å between images. In a larger cell BFGS relaxes each form and saddle to 0.01 eV/Å or for 110 steps, with a saddle kept from moving along its unstable mode, or along its band if none is found. It counts as lost there if its fastest atom's distance to one of its 4 nearest neighbours changes by over 0.3 Å. Any band still running 120 minutes into the search is stopped, and so is any relaxation at 180 minutes.", "Fixed settings of the denser bands in PET-MAD: up to 12 hops that still have no saddle, and may decide the easiest path or the barrier that was asked for, get such bands from two starts, and keep the lower. Those have 7 to 35 images between their ends, whatever number the run has set, and springs of 5 eV/Å². FIRE moves them whole for up to 250 steps, and only then do their top images climb, by BFGS. They are given up 220 minutes into the search, and in this potential the search's other two limits on time are 180 minutes longer than usual.", "Fixed settings of DFT's correction of a hop: it takes up to 10 quasi-Newton steps, which start from the potential's force constants and move no atom over 0.2 Å. They end once the next is predicted to change the energy by under 0.02 eV, or 0.06 after the last that is allowed, and that change is added. A saddle whose first forces reach 0.15 eV/Å (rms) is also tested by a step off it, if any step is left. HSE06 takes its own such steps after the semilocal functional's, from that one's geometry and force constants wherever it has settled the cell.", "The values leave out spin–orbit coupling.", "The remaining notes are on the crystal's structure and ground state.", "The ground state's two gaps alone don't show whether spin–orbit coupling has inverted the bands.", "Without spin–orbit coupling, the gap in r²SCAN+rVV10 of a compound of Pb, Bi or Po can be far wider than the real one, as it is in PbTe and Bi₂Te₃.", "With spin–orbit coupling a gap in r²SCAN+rVV10 is usually too narrow, unless the bands are inverted, so it needn't be nearer the real one than the gap without."], "caution": "Some of these results are doubtful; see the notes after them.", "structure": {"origin_choice": 2, "cell": {"a": 4.04, "c": 14.621}, "sites": [["Bi", "2c", 0.25, 0.25, 0.0835], ["Bi", "2c", 0.25, 0.25, 0.6365], ["O", "2a", 0.75, 0.25, 0], ["Se", "2c", 0.25, 0.25, 0.3999], ["Se", "2c", 0.25, 0.25, 0.8168]], "relaxed_in": "r²SCAN+rVV10", "starting_structure": "a calculated one from the Materials Project"}, "values": {"barrier_eV": 0.74, "path_crosses_the_crystal": "in the ab plane", "hops_calculated_in_DFT": [{"between": "Bi2 and Bi2", "length_Å": 4.04, "direction": "along a", "saddle_above_the_lowest_form_eV": 0.74}], "neighbours_of_the_moving_ion": {"at_the_limiting_saddle": "4 Se at 2.71 to 3.05 Å", "nearest_other_atom_there": "Se at 3.33 Å", "nearest_Se_there_had_they_not_moved": "2.44 to 3.92 Å", "nearest_Se_when_it_is_on_its_lattice_site": "5 at 2.64 to 2.91 Å"}, "by_the_learned_potential_alone": {"barrier_without_size_correction_eV": 0.49, "energies_along_the_limiting_hop_without_size_correction_eV": [0.01, 0.02, 0.04, 0.03, 0.03, 0.04, 0.07, 0.14, 0.27, 0.42, 0.48, 0.44, 0.41, 0.4, 0.39, 0.38, 0.37, 0.37, 0.37, 0.38, 0.39, 0.4, 0.41, 0.45, 0.49, 0.4, 0.24, 0.12, 0.06, 0.04, 0.03, 0.03, 0.05, 0.03, 0.02, 0.01], "limiting_hop_bows_by_Å": 0.8}}, "ground_state": {"method": "r²SCAN+rVV10", "program": "dft", "energy_above_hull_meV_per_atom": 32, "magnetic_order": "none"}, "notes_on_the_results": {"notes": ["The supercell has 80 atoms and repeats every 11.4 Å, with the crystal's lattice held. The vacancy is made by removing Bi³⁺, against a uniform background charge, so no polaron goes with it. A real vacancy may take a lower charge than that. The lattice is r²SCAN+rVV10's, and HSE06's own could give another barrier. Nothing is added to HSE06 for the dispersion forces that the ground state's method has. The potential has no notion of charge, so its own energies may be those of another charge.", "As the potential relaxes it in this supercell, without DFT, the vacancy is lowest at Bi2. It is 1.48 eV higher at Bi1.", "The barrier isn't corrected for the strain between the defect and its periodic copies, which is often worth 0.1 eV. The potential's correction, from a cell of 320 atoms (21.8 Å), wasn't applied, since the potential misses HSE06's energy for a form or saddle here by over 0.2 eV. With the larger cell's energies, the potential's own barrier would go from 0.49 to 0.54 eV. No elastic band was run there, and its forms and saddles were only relaxed again, so one of them may have turned into another. By a sum over point charges, the charge's interaction with its copies makes the barrier too high by about 0.9 eV divided by the static permittivity, which wasn't calculated.", "In the potential, and before any correction for the cell's size, the limiting hop has a resting place on the way, 0.12 eV below the saddle.", "For comparison, r²SCAN+rVV10 by the DFT code puts the limiting saddle 0.66 eV above the same form of the vacancy, in the same supercell, where HSE06 has 0.74.", "On the vacancy as r²SCAN+rVV10 had relaxed it, HSE06 found forces of 0.11 eV/Å (rms), and took 1 step, which moved atoms by up to 0.09 Å. On the saddle as r²SCAN+rVV10 had relaxed it, HSE06 found forces of 0.11 eV/Å (rms), and took 1 step, which moved atoms by up to 0.09 Å.", "Of 7 candidate hops, the potential has a finished band for 6. The search dropped 1 of the 7 beforehand, for lying over about 5 eV halfway or for sliding to another resting place. With no correction for the cell's size, it has the limiting hop's top at 0.49 eV. The lowest hops that this calculation left to the potential are one from Bi2 to Bi2, of 4.91 Å along ⟨221⟩, with its top at 1.73 eV; one from Bi2 to Bi2, of 5.71 Å along ⟨110⟩, at 2.46 eV; one from Bi2 to Bi1, of 4.99 Å, at 2.52 eV.", "HSE06's barrier was sought only for the easiest path. In the semilocal functional, the easiest path takes 0.71 eV, and joining hops into one network in all three directions takes 4.68 eV without a size correction, by a calculation that rests partly on structures which only the potential relaxed.", "In the supercell the potential has 0.49 eV for the saddle that limits its own easiest path, and on the same structures, with no atom moved, a second potential, PET-OMat, has 0.33 eV."]}, "run_times": {"this_property": ["HSE06 single point (10 atoms, 36 k-points): 11 s on 16 vCPUs (AMD EPYC).", "HSE06 single point, 4 runs (79 atoms, 1 k-point, charged cell): 78 to 98 s each on 32 vCPUs (AMD EPYC), summing to 5.9 min.", "r²SCAN+rVV10 single point (10 atoms, 36 k-points): 9 s on 4 vCPUs (AMD EPYC).", "r²SCAN+rVV10 single point, 4 runs (79 atoms, 1 k-point, charged cell): 16 to 21 s each on 16 vCPUs (AMD EPYC), summing to 73 s.", "The learned potential PET-MAD, relaxations and nudged elastic bands for a vacancy's hops, then single points of the smaller cell in PET-OMat (79 atoms, at least 6 paths, minima and saddles relaxed again with 319 atoms): 43 min on 16 vCPUs (AMD EPYC).", "The learned potential PET-MAD, finite-difference Hessian to precondition DFT's steps, 2 runs (79 atoms): 1.8 min each on 4 vCPUs (AMD EPYC).", "Together these used 15 vCPU-hours."]}}